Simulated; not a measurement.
{"formula": "Y4NiPt3", "space_group": "Pm", "property": "optical response and colour of a metal", "method": {"name": "r²SCAN", "program": "dft", "known_error": "In our tests on 21 metals, its reflectance near 633 nm missed the measured one by 4 percentage points in the median, but by 19 to 28 in copper, TiN and AuAl₂, and in an earlier test by 38 in VN."}, "notes": ["The spectrum is that of independent particles, without local fields or spin–orbit coupling. The free electrons' damping isn't calculated, but taken as 0.1 eV. The transitions between bands are smeared by 0.1 eV, and their lifetimes, which would smooth peaks and dips, are left out.", "A reflectance is a flat surface's at normal incidence, and the colour is that of its mirror reflection in daylight. They and ε are means over polarisations. The film is free-standing and has that mean ε, and the sunlight is AM1.5G. The sphere is far smaller than the wavelength, and a value for a range is a mean over photon energy.", "The lowest plasmon is taken as the first energy at which ε₁ rises through zero with an ε₂ under 2, or under 5 if that zero is sharp. The strongest peak of energy loss can lie far higher. Over 8 eV ε₁ often grazes zero, so the plasmon can be many eV wide, and another zero could have counted. Its energy hasn't been tested against measurement."], "structure": {"cell": {"a": 5.537, "b": 4.401, "c": 7.11, "beta": 90.64}, "sites": [["Y", "1a", 0, 0, 0], ["Y", "1a", 0.2256, 0, 0.5028], ["Y", "1b", 0.4981, 0.5, 0.8632], ["Y", "1b", 0.7221, 0.5, 0.3658], ["Ni", "1a", 0.7264, 0, 0.6456], ["Pt", "1a", 0.5169, 0, 0.1369], ["Pt", "1b", 0.2079, 0.5, 0.2284], ["Pt", "1b", 0.9933, 0.5, 0.7197]], "relaxed_in": "r²SCAN", "starting_structure": "a calculated one from the Open Quantum Materials Database"}, "values": {"unscreened_plasma_energy_of_free_electrons_eV": 3.67, "least_unscreened_plasma_energy_over_polarisations_eV": 2.91, "polarisation_of_plasmon_and_onset": "in the direction in which the crystal conducts best", "lowest_plasmon_eV": 12.84, "interband_onset_eV": null, "reflectance_percent": {"450 nm": 47, "550 nm": 49, "633 nm": 52, "650 nm": 53}, "permittivity_at_633_nm": {"ε1": -1.5, "ε2": 16}, "interband_ε2": {"0.5 eV": 38, "0.75 eV": 43, "1 eV": 36, "1.25 eV": 27, "1.5 eV": 22, "2 eV": 15, "3 eV": 12, "5 eV": 7.5}, "plasmonic_quality_−ε1/ε2_at_633_nm": 0.09, "colour_CIELAB": {"L*": 76, "a*": 1, "b*": 2, "C*": 2}, "sunlight_absorbed_by_an_opaque_piece_percent": 43, "daylight_through_a_10_nm_film_percent": 29, "width_of_hyperbolic_range_eV": 0.0, "absorption_of_a_small_sphere_in_water_um2_per_um3": {"400 to 700 nm": 18, "700 to 1350 nm": 5.9}, "mean_interband_ε2_from_800_to_2500_nm": 33}, "ground_state": {"method": "r²SCAN", "program": "dft", "energy_above_hull_meV_per_atom": 1, "magnetic_order": "none"}, "notes_on_the_results": {"notes": ["The free electrons' plasma energy is 3.67 eV (4.2 along b, 3.8 along c and 2.9 along a). The plasmon is given for light polarised in the direction in which the crystal conducts best. That polarisation's ε₁ first rises through zero at 2.06 eV, but with an ε₂ of 14 that is too damped to count as a plasmon. The lowest zero that is sharp, or has little loss, is the plasmon at 12.84 eV.", "For light polarised in the direction in which the crystal conducts best, the ε₂ of the transitions between bands is already over 1 at 0.3 eV, the lowest energy that is looked at, so no onset is given. A clear window, in which it stays under 1 just above the plasmon, is looked for only where the plasmon lies under 5 eV.", "At 633 nm, by axis, ε is −4.2 + 18i along c, −0.79 + 14i along b and 0.57 + 16i along a. Depending on the polarisation, the reflectance runs from 49 to 57%, a contrast of 8 points.", "The absorption of a small sphere of it in water has no strong, clear peak between 0.5 and 5 eV, but rises to 65 μm² per μm³ by 5 eV. The sphere's plasmon needs ε₁ near −3.5 and a small ε₂.", "From 1.90 eV to 2.62 eV, ε₁ is negative for one polarisation and positive for another, and that is the widest of several such stretches. But to count as hyperbolic it has to be larger in size than ε₂ in both, and no such range is 0.05 eV wide. Within that stretch it comes nearest at 2.32 eV, where ε is −2.3 + 14i nearly perpendicular to the ab plane and 2.1 + 15i at 5° from a."]}, "run_times": {"this_property": ["r²SCAN single point with independent-particle optics (8 atoms, 320 k-points, 80-point k-mesh for the optics, 150 bands, k·p interpolation between the k-points): 1.9 min on 4 vCPUs (AMD EPYC)."]}}